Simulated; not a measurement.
{"formula": "NaY3SiS7", "space_group": "P6_3", "property": "lattice thermal conductivity", "of": {"temperature_K": 600}, "method": {"name": "the phonons' Boltzmann equation with three-phonon, four-phonon and isotope scattering, and wave-like tunnelling between branches, on forces from r²SCAN", "program": "The DFT code, phono3py 4.13 and FourPhonon 1.3, with our own scripts for the force constants", "known_error": "In our test of r²SCAN near 300 K on 44 crystals that are bonded in three dimensions, it lay typically 13% above single crystals' measured values and 50% above polycrystals', and one in ten was off by a factor of 2."}, "notes": ["The conductivity is a mean over directions, for the perfect lattice as it is at 0 K, whether or not that survives to this temperature.", "The force constants were fitted to the forces in 58 randomly displaced supercells, with Born charges found by perturbation theory with r²SCAN.", "The strongest bonds set the cubic forces' share, which says little of a loosely held atom.", "The carriers' medians are weighted by the heat that each mode carries, and that of the free path needn't be the product of the other two. These medians follow whichever modes still carry the heat, so more scattering can raise them.", "Branches are counted from the lowest at each wavevector.", "The phonons' mesh has 275 wavevectors, and a listed mode's share of the heat is that of all its equivalent wavevectors together. The modes nearest Γ also stand for the longer waves that the mesh misses, so their shares, and those of the lowest frequencies, depend on the mesh.", "Tunnelling between branches is in the conductivity, and is left out of the shares of the heat and of the medians.", "An element's sites are numbered in the order in which the structure lists them.", "Wavevectors q are in the reciprocal axes of the conventional cell.", "The remaining notes are on the crystal's structure and ground state.", "The gap in r²SCAN is typically 20 to 30% too narrow, by our tests."], "values": {"conductivity_W_per_m_K": 1.2, "conductivity_by_axis_W_per_m_K": {"a": 1.1, "b": 1.1, "c": 1.4}, "isotopically_pure_conductivity_W_per_m_K": 1.2, "conductivity_in_100_nm_grains_W_per_m_K": 1.0, "conductivity_by_axis_within_one_100_nm_grain_W_per_m_K": {"a": 0.95, "b": 0.95, "c": 1.2}, "frequency_below_which_heat_is_carried_in_100_nm_grains_cm-1": {"50%": 53, "90%": 153}, "percent_of_heat_by_the_lowest_three_branches_in_100_nm_grains": 69, "lattice_thermal_diffusivity_mm2_per_s": 0.6, "isochoric_heat_capacity_MJ_per_m3_K": 1.96, "heat_carriers": {"median_free_path_nm": 12, "median_speed_km_per_s": 3.0, "median_lifetime_ps": 3.7, "percent_of_heat_capacity_that_carries_half_the_heat": 0.44}, "frequency_below_which_heat_is_carried_cm-1": {"50%": 47, "90%": 140}, "percent_of_heat_by_frequency_cm-1": {"0 to 50": 52, "50 to 75": 24, "75 to 100": 10, "100 to 125": 3, "125 to 150": 3, "150 to 175": 1, "175 to 200": 1, "200 to 225": 1, "225 to 250": 1, "over 250": 4}, "percent_of_heat_by_branch": {"1": 25, "2": 24, "3": 25, "4": 4, "5": 3, "6": 2, "7 to 72": 17}, "modes_that_carry_the_most_heat": [{"branch": 3, "at": "q = (1/5, 0, 0)", "equivalent_wavevectors": 6, "frequency_cm-1": 43, "speed_km_per_s": 5.3, "lifetime_ps": 6.1, "percent_of_heat": 8.1}, {"branch": 3, "at": "q = (1/5, 0, 1/11)", "equivalent_wavevectors": 12, "frequency_cm-1": 54, "speed_km_per_s": 5.3, "lifetime_ps": 3.8, "percent_of_heat": 7.9}, {"branch": 2, "at": "q = (1/5, 0, 1/11)", "equivalent_wavevectors": 12, "frequency_cm-1": 31, "speed_km_per_s": 3.2, "lifetime_ps": 7.5, "percent_of_heat": 5.6}, {"branch": 1, "at": "q = (1/5, 0, 0)", "equivalent_wavevectors": 6, "frequency_cm-1": 26, "speed_km_per_s": 3.2, "lifetime_ps": 11, "percent_of_heat": 5.0}, {"branch": 1, "at": "q = (1/5, 0, 1/11)", "equivalent_wavevectors": 12, "frequency_cm-1": 25, "speed_km_per_s": 2.8, "lifetime_ps": 8.6, "percent_of_heat": 5.0}, {"branch": 3, "at": "q = (0, 0, 1/11)", "equivalent_wavevectors": 2, "frequency_cm-1": 28, "speed_km_per_s": 5.1, "lifetime_ps": 18, "percent_of_heat": 4.9}, {"branch": 2, "at": "q = (1/5, 0, 0)", "equivalent_wavevectors": 6, "frequency_cm-1": 27, "speed_km_per_s": 3.4, "lifetime_ps": 8.9, "percent_of_heat": 4.8}, {"branch": 1, "at": "q = (1/5, 0, 2/11)", "equivalent_wavevectors": 12, "frequency_cm-1": 35, "speed_km_per_s": 2.8, "lifetime_ps": 5.7, "percent_of_heat": 2.4}], "heat_capacity_weighted_anharmonic_linewidth_percent_of_frequency": 3.9, "cubic_forces_at_classical_thermal_displacements_percent_of_harmonic": 22, "four_phonon_percent_of_heat_carrying_phonons_scattering": 11, "tunnelling_percent_of_conductivity": 32}, "structure": {"cell": {"a": 9.945, "c": 5.742}, "sites": [["Na", "2a", 0, 0, 0], ["Y", "6c", 0.1315, 0.3623, 0.2849], ["Si", "2b", "1/3", "2/3", 0.8727], ["S", "2b", "1/3", "2/3", 0.5055], ["S", "6c", 0.0971, 0.2612, 0.7472], ["S", "6c", 0.1087, 0.5853, 0.0223]], "relaxed_in": "r²SCAN", "starting_structure": "a measured one from the Crystallography Open Database"}, "ground_state": {"method": "r²SCAN", "program": "dft", "energy_above_hull_meV_per_atom": 60, "magnetic_order": "none"}, "notes_on_the_results": {"notes": ["The conductivity would be 9% higher without four-phonon scattering, and unchanged in the relaxation-time approximation.", "Our own correction for the longest sound waves, which phono3py's mesh samples poorly, gives 12% of the conductivity.", "The grains' walls are taken to scatter every phonon. The conductivity in grains includes 0.37 W/(m K) of tunnelling, which was calculated again with the walls' scattering added to the modes' widths. The values by axis within one grain include tunnelling.", "Tunnelling isn't calculated again for the mean values without four-phonon scattering and with one isotope of each element, but is held at 0.37 W/(m K).", "By the fitted force constants, the lowest optical mode at Γ is 60 cm⁻¹, moving the atoms mostly perpendicular to c, with 75% of its kinetic energy on Y and 24% on S (17% on S2); and the lowest mode of the waves that double the cell, at M, is 54 cm⁻¹, moving the atoms mostly perpendicular to c, with 61% of its kinetic energy on Y and 32% on S (18% on S2 and 10% on S3). A mode can be low because its atoms are heavy, so these shares needn't show which atom is held most loosely.", "A separate calculation of its harmonic spectrum, by frozen waves, found no imaginary mode at its own wavevectors."]}, "run_times": {"this_property": ["Drawing of randomly displaced supercells: 2 s on 4 vCPUs (AMD EPYC).", "r²SCAN single point, 62 runs: from 9 s (72 atoms, 3 k-points) to 60 s (120 atoms, 9 k-points) on 16 vCPUs (AMD EPYC), summing to 25 min.", "r²SCAN DFPT permittivity and Born charges with their ground state (24 atoms, 45 k-points, further k-points of its own for the field's response): 25 s on 16 vCPUs (AMD EPYC).", "phono3py and FourPhonon, phonon Boltzmann transport with three-phonon scattering and randomly sampled four-phonon processes, after a fit of force constants to given forces (24 atoms, 275 three-phonon q-points): 4.3 min on 16 vCPUs (AMD EPYC).", "Together these used 7.9 vCPU-hours."]}}